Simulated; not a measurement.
{"formula": "WSe2", "space_group": "P6_3/mmc", "property": "the gap in a hybrid whose share of exact exchange follows the crystal's screening", "method": {"name": "a dielectric-dependent hybrid, starting from the crystal as relaxed in r²SCAN+rVV10", "program": "dft", "run_in": "DD-r²SCANH with spin–orbit coupling", "in_general": "DD-r²SCANH is r²SCAN with a share 1/ε∞ of exact exchange at every range. Elements beyond Ni bring spin–orbit coupling, except beside some lanthanides. Zero-point motion, narrowing wide gaps by up to 1 eV, is omitted. Allowing for both, over 39 solids (Riemelmoser et al., 2026, Nat. Commun. 17, 8323) its mean error was 0.1 eV for gaps under 4.5 eV and 0.4 above. HSE06 rivals it only below 2 eV. The DFT code gives the permittivity and the levels, and our own scripts find the band edges among them.", "caveats": ["This hybrid has no fitted number, but its authors chose r²SCAN as its base by agreement with measured band gaps, and this crystal may have been among those compared."]}, "caution": "Some of these results are doubtful; see the notes after them.", "values": {"band_gap_by_DD-r²SCANH_in_eV": 1.43, "excess_of_the_least_direct_gap_over_the_band_gap_by_DD-r²SCANH_in_eV": 0.29, "electronic_permittivity_by_r²SCAN": 11.71}, "structure": {"cell": {"a": 3.3, "c": 13.149}, "sites": [["W", "2c", "1/3", "2/3", 0.25], ["Se", "4f", "1/3", "2/3", 0.6233]], "relaxed_in": "r²SCAN+rVV10", "starting_structure": "a measured one from the Crystallography Open Database"}, "notes_on_the_results": {"notes": ["The DFT code calculated the crystal as relaxed in r²SCAN+rVV10, with no atom moved, in the dielectric-dependent hybrid DD-r²SCANH, which here is r²SCAN with 8.5% exact exchange at every range.", "That share is the inverse of the electronic permittivity, which by perturbation theory in r²SCAN is 11.7, the mean of the principal values 6.3, 14.4 and 14.4. One share is a rough description of screening that differs so much by direction.", "Band gap in DD-r²SCANH, with spin–orbit coupling: 1.43 eV, indirect, from Γ to a point near k = (0.18, 0.18, 0). The least direct gap is 1.72 eV, at K. Without the coupling the band gap is 1.51 eV. Here k is in the reciprocal axes of the conventional cell."]}, "run_times": {"this_calculation": ["r²SCAN DFPT permittivity and Born charges with their ground state (6 atoms, 128 k-points, 128-point k-mesh for the density and further k-points of its own for the field's response): 41 s on 4 vCPUs (Intel Xeon).", "r²SCAN-based global hybrid single point with band energies (6 atoms, 128 k-points, bands at 3 k-points): 31 s on 16 vCPUs (Intel Xeon).", "r²SCAN+SOC single point with band energies (6 atoms, 72 k-points, with a search for the band edges over many further k-points): 10 s on 16 vCPUs (Intel Xeon).", "r²SCAN-based global hybrid+SOC single point with band energies (6 atoms, 128 k-points, bands at 2 k-points): 3.3 min on 16 vCPUs (AMD EPYC).", "Together these used 67 vCPU-minutes."]}}